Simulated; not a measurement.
{"property": "formation energy and charge levels of a defect in a 2D semiconductor or insulator", "host": "monolayer antimonene (buckled honeycomb)", "formula": "Sb", "defect": "an adatom of Na", "symbol": "Na_ad", "series": ["Adatoms on monolayer antimonene, with what is put in changing", "Monolayers with Na as an adatom, with the host changing"], "method": "Plane-wave PAW DFT in our DFT code, on a free-standing monolayer that repeats only in its plane, with no symmetry and no vibrations. r²SCAN+rVV10 made 73 rough relaxations in a cell of 24 sites at one k-point, from different sites, remade bonds, random moves and net spins, and from the lowest neutral shapes among 120 relaxations in a learned potential. The search had no starts from the learned potential PET-MAD. In 3,051 other cases its starts gave a neutral form over 0.1 eV (4% of a typical gap) below the other first starts' in 1.0%, and such a form of another defect in 2.4%. That test covered only neutral states. r²SCAN+rVV10 relaxed the lowest few at each charge in the main cell of 72 sites at Γ, and HSE06, which has no dispersion here, relaxed the lowest few of those, and each charge's shape at the next. r²SCAN+rVV10 also tried HSE06's lowest. rev-vdW-DF2 relaxed only r²SCAN+rVV10's lowest, or failing that HSE06's. Each of these three functionals has its own lattice, which is held. Forces were brought under 0.025 eV/Å. The charges from −2 to +2 were tried. The screened hybrid is a single point on HSE06's structure. It is r²SCAN with a share of exact exchange that follows the sheet's calculated screening, from 7% at short range to 100% at long range. Spin–orbit coupling is only in the values that name it, which are single points with any moment along the normal. Each listed charge's lowest state in the main cell was tested by our DFT code's search for lower electronic states. A charged cell is corrected to a lone defect by our own form of the dielectric-slab correction (after Komsa and others, Phys. Rev. X 4, 031044), with r²SCAN+rVV10's static polarisabilities and the far atoms' potentials.", "lab_check_and_known_error": "This kind missed its lab check for levels, sites and ionisation energies, and passed it for the type of doping. The levels were measured by tunnelling in Mo and W dichalcogenides on substrates, while these sheets are free, and are themselves uncertain by 0.1 to 0.35 eV. With spin–orbit shifts added, HSE06's one-electron levels missed 21 measured depths by 0.30 eV on average (14% of the gap, against a mark of 10%), mostly by being shallower, and ordered 87% of clearly different pairs rightly. Its charge transition levels missed 12 by 0.29 eV (15%), the screened hybrid's by 0.27 (14%), and both ordered only 55% rightly. HSE06 had the measured type of doping in 24 of 26 cases, and the site, shape or spin in 10 of 14, some of them measured on thicker crystals, and two hosts' ionisation energies missed by 3% on average. Before doubtful measurements were set aside those were 25 of 29, 10 of 15 and, for three hosts, 6%. No formation energy was checked against a measurement. In r²SCAN+rVV10, and mostly in Mo and W dichalcogenides, a cell about twice as large moved formation energies and levels by 0.02 eV on average (under 1% of the mean energy or gap), though a shallow carrier's can move by 0.2. In that functional VASP repeated 49 formation energies to 0.02 eV on average (0.7% of their mean size), and 99 levels to under 0.01 eV (0.3% of the gap). In 59 cases from across this kind, a search with three times the starts found an HSE06 state that was over 0.1 eV lower (4% of a typical gap) at 10 of 195 charges, by up to 0.85 eV, though at none in a Mo or W dichalcogenide.", "definitions": "A defect counts as named while its guests stay near their sites and no other atom leaves its own by most of a bond. Other defects of the same atoms, such as swaps, weren't searched in full. Charge transition levels are thermodynamic, between the lowest shapes and spins found at each charge, and include the weakly screened energy of charging a sheet in vacuum. Of the band gaps, only the screened hybrid's and G₀W₀'s have that energy too, so a level just beyond another method's edge (a negative depth) can be inside a free sheet's gap. The screened hybrid's depths can be a few tenths of an eV too large, as its gap is mostly wider than G₀W₀'s and lacks spin–orbit coupling. A substrate or a dielectric would narrow the gap, and make donors and acceptors shallower. A carrier spreads over the cell if its mean weight on the outer half of the atoms is over 60% of that on all. A charge that is only such a carrier isn't counted, and a method that doesn't hold a charge has no value for its levels. A defect that is positive at mid-gap acts as a donor, and one that is negative as an acceptor, while a neutral one may still be a deep trap. There two charges are given where a level lies within 0.1 eV, and a neutral defect's spread carrier counts as given up. The screening length is 2π times the in-plane polarisability. One-electron levels are Kohn–Sham eigenvalues above that method's valence band, aligned by the far atoms with no charge correction. They're among the ten bands on either side of the last filled one, less those that spread over the cell. Without spin or spin–orbit coupling each holds two electrons. HSE06's solid reservoirs have r²SCAN+rVV10's cells, which are scaled to its own minimum unless they hold layers, chains or molecules. In a limit that is rich in one of the host's elements, the monolayer sets the other's, and no further compound is considered. A method in which the monolayer is unstable against its elements has no such limits. Heights count from the bent sheet, and nearest atoms are in Å from the defect's middle, with z along the normal. Moments are Hirshfeld's. A small v is a vacancy.", "notes": ["Na_ad(+1) bends or strains the whole cell, so its energy depends on the cell's size.", "At the charge +2, r²SCAN+rVV10 didn't hold a further hole at the defect.", "At the charge -1, HSE06 didn't hold a further electron at the defect.", "At the charge -2, r²SCAN+rVV10 didn't hold a further electron at the defect."], "host_values": {"lattice_constants_Å": {"HSE06": [4.08], "r²SCAN+rVV10": [4.071], "rev-vdW-DF2": [4.098]}, "bonds_in_HSE06_Å": {"Sb–Sb": [2.85]}, "band_gap_eV": {"HSE06": 1.8, "screened hybrid": 2.53, "r²SCAN+rVV10": 1.5, "rev-vdW-DF2": 1.22, "r²SCAN+rVV10 with spin–orbit coupling": 1.23, "G₀W₀ from r²SCAN, on HSE06's structure": 2.48}, "valence_band_from_the_vacuum_eV": {"HSE06": -5.24, "screened hybrid": -5.63, "r²SCAN+rVV10": -5.07, "rev-vdW-DF2": -4.96, "r²SCAN+rVV10 with spin–orbit coupling": -4.8}, "static_screening_length_in_r²SCAN+rVV10_Å": 31.1}, "formation_energy_when_neutral_eV": {"caution": "Some of these results are doubtful; see the notes after them.", "from bcc Na": {"HSE06": 0.08, "r²SCAN+rVV10": -0.03, "rev-vdW-DF2": -0.03}, "notes_on_the_results": {"caution": ["The defect overlaps its images, so this value depends on the cell's size. In r²SCAN+rVV10 it moves by +0.15 eV from Γ to the zone's boundary."]}}, "energy_released_as_the_free_neutral_atom_joins_the_sheet_eV": {"HSE06": 0.97, "r²SCAN+rVV10": 1.16, "rev-vdW-DF2": 1.05}, "charge_with_the_Fermi_level_at_mid_gap": {"HSE06": "+1", "screened hybrid": "+1", "r²SCAN+rVV10": "+1", "rev-vdW-DF2": "+1 or 0"}, "charges_stable_within_the_gap": {"HSE06": [1, 0], "screened hybrid": [1, 0]}, "charge_transition_levels": [{"transition": "(+1/0)", "caution": "Some of these results are doubtful; see the notes after them.", "from_the_vacuum_eV": {"HSE06": -4.13, "screened hybrid": -4.13, "r²SCAN+rVV10": -4.19, "rev-vdW-DF2": -4.34, "r²SCAN+rVV10 with spin–orbit coupling": -4.18}, "above_the_valence_band_eV": {"HSE06": 1.11, "screened hybrid": 1.5, "r²SCAN+rVV10": 0.88, "rev-vdW-DF2": 0.61, "r²SCAN+rVV10 with spin–orbit coupling": 0.62}, "below_the_conduction_band_eV": {"HSE06": 0.69, "screened hybrid": 1.03, "r²SCAN+rVV10": 0.62, "rev-vdW-DF2": 0.61, "r²SCAN+rVV10 with spin–orbit coupling": 0.61}, "notes_on_the_results": {"caution": ["The defect overlaps its images, so this value depends on the cell's size. In r²SCAN+rVV10 it moves by +0.14 eV from Γ to the zone's boundary."]}}], "agreement_of_the_methods": "HSE06, r²SCAN+rVV10 and rev-vdW-DF2 all put the formation energy from the elements within 0.15 eV of zero. HSE06, screened hybrid, r²SCAN+rVV10 and rev-vdW-DF2 agree on its charge at mid-gap, though a level lies close to there. From the vacuum, the 4 functionals' (+1/0) levels span 0.21 eV, or 12% of HSE06's gap.", "states": [{"charge": 1, "method": "HSE06", "net_spin_μB": 0, "structure": "One Na lies 2.07 Å beyond the sheet's outer plane of atoms, in line with a site of Sb on the sheet's far side along the normal, with 3 Sb at 3.22 Å. The sheet bends by 0.6 Å across the cell.", "Bader_charges_e": ["Na +0.86"], "one_electron_levels_in_the_gap_eV": {"HSE06": [], "r²SCAN+rVV10 with spin–orbit coupling": []}, "charge_correction_eV": 0.7, "nearest_atoms": ["Na 0.00 0.00 2.40", "Sb 1.98 1.14 0.13", "Sb 0.00 -2.28 0.13", "Sb -1.98 1.14 0.13", "Sb 0.00 0.00 -1.58"], "next_states_found": [{"higher_by_eV": {"HSE06": 0.03}, "net_spin_μB": 0, "structure": "One Na lies 2.11 Å beyond the sheet's outer plane of atoms, in a hollow, with 3 Sb at 3.25 Å. The sheet bends by 0.6 Å across the cell."}]}, {"charge": 0, "method": "HSE06", "net_spin_μB": 1, "structure": "One Na lies 2.07 Å beyond the sheet's outer plane of atoms, in a hollow, with 3 Sb at 3.21 Å. The sheet bends by 0.4 Å across the cell.", "largest_moments_μB": ["Sb 0.12", "Sb 0.12", "Sb 0.12", "Na 0.07", "Sb 0.05", "Sb 0.05", "Sb 0.05"], "Bader_charges_e": ["Na +0.81"], "one_electron_levels_in_the_gap_eV": {"HSE06": ["1.29: up, filled, 91% on Sb, 9% on Na"], "r²SCAN+rVV10 with spin–orbit coupling": ["0.85: filled"]}, "nearest_atoms": ["Na 0.00 0.00 2.47", "Sb 1.99 -1.15 0.22", "Sb -0.01 2.30 0.23", "Sb -2.00 -1.15 0.23", "Sb -0.01 -2.43 -1.33", "Sb 2.10 1.22 -1.33", "Sb -2.11 1.22 -1.33"], "next_states_found": [{"higher_by_eV": {"HSE06": 0.08}, "net_spin_μB": 1, "structure": "One Na lies 2.01 Å beyond the sheet's outer plane of atoms, with 3 Sb at 3.13 (×2) and 3.42 Å. The sheet bends by 0.6 Å across the cell."}]}], "lowest_neutral_shapes_of_the_search": [{"method": "r²SCAN+rVV10, roughly, in the small cell", "above_the_lowest_eV": 0.0, "net_spin_μB": 1, "structure": "One Na lies 2.09 Å beyond the sheet's outer plane of atoms, in a hollow, with 3 Sb at 3.18 and 3.21 (×2) Å."}, {"method": "r²SCAN+rVV10, roughly, in the small cell", "above_the_lowest_eV": 0.05, "net_spin_μB": 1, "structure": "One Na lies 2.04 Å beyond the sheet's outer plane of atoms, in line with a site of Sb on the sheet's far side along the normal, with 3 Sb at 3.14, 3.19 and 3.21 Å. The sheet bends by 0.2 Å across the cell."}], "run_times": ["r²SCAN+rVV10 single point in our DFT code (24 atoms): 11 s on 4 vCPUs (AMD EPYC).", "r²SCAN+rVV10 rough relaxations of the search, up to eight in turn, in our DFT code, 15 runs (25 atoms): 96 to 8,909 s each on 4 vCPUs (AMD EPYC 9755).", "relaxations with a learned potential, and not DFT (25 atoms): 5 s on one shared H100.", "r²SCAN+rVV10 single point in our DFT code, 4 runs (72 to 73 atoms): 31 to 137 s each on 16 vCPUs (AMD EPYC, AMD EPYC 9755).", "r²SCAN+rVV10 relaxation in our DFT code, 11 runs (73 atoms): 190 to 1,951 s each on 16 vCPUs (AMD EPYC 9755, Intel Xeon 6975P-C).", "HSE06 single point in our DFT code (72 atoms): 15 s on one H200.", "HSE06 relaxation in our DFT code, 8 runs (73 atoms): 13 to 29 s each on one H100.", "HSE06 search for a lower electronic state in our DFT code, 4 runs (73 atoms): 26 to 34 s each on one H100.", "r²SCAN+rVV10 search for a lower electronic state in our DFT code, 4 runs (73 atoms): 234 to 324 s each on 16 vCPUs (AMD EPYC 9755, Intel Xeon 6975P-C).", "screened hybrid single point in our DFT code (72 atoms): 30 s on one H200.", "screened hybrid single point with a search for a lower electronic state in our DFT code, 2 runs (73 atoms): 45 to 92 s each on one H100.", "rev-vdW-DF2 single point in our DFT code (72 atoms): 29 s on 16 vCPUs (AMD EPYC).", "rev-vdW-DF2 relaxation with a search for a lower electronic state in our DFT code, 2 runs (73 atoms): 72 to 375 s each on 16 vCPUs (AMD EPYC 9755).", "r²SCAN+rVV10 spin–orbit single point in our DFT code (72 atoms): 15 s on one H200.", "r²SCAN+rVV10 spin–orbit single point with a search for a lower electronic state in our DFT code, 2 runs (73 atoms): 12 to 28 s each on one H100."]}